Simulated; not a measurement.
{"formula": "MgPd4PtAs", "space_group": "P4/mmm", "property": "Bader charges", "method": {"name": "r²SCAN, with Bader's analysis of the density", "program": "our DFT code", "known_error": "In our tests on over 100 crystals, our DFT code's and VASP's mean charges of an element differed by 0.01 e in the median, and by about 0.3 e at most, in perchlorates, where our DFT code's match a calculation with all the electrons."}, "notes": ["A Bader charge is not an oxidation state: in a salt it's usually smaller, and in an alloy it also counts how the atoms share the space.", "Our own script averages the atoms' charges, and gives any maximum of the density on a bond between two like atoms of a non-metal or metalloid to those atoms.", "Electrons between the atoms, as in an electride, count as an atom's unless the density has a maximum there.", "The values leave out spin–orbit coupling."], "values": {"mean_charges_e": {"Mg": 1.64, "Pd": -0.24, "Pt": -0.88, "As": 0.2}, "mean_basin_volumes_Å3": {"Mg": 5.3, "Pd": 17.4, "Pt": 21.2, "As": 14.1}}, "structure": {"cell": {"a": 3.966, "c": 7.008}, "sites": [["Mg", "1a", 0, 0, 0], ["Pd", "4i", 0, 0.5, 0.2847], ["Pt", "1c", 0.5, 0.5, 0], ["As", "1d", 0.5, 0.5, 0.5]], "relaxed_in": "r²SCAN", "starting_structure": "a calculated one from the Open Quantum Materials Database"}, "ground_state": {"method": "r²SCAN", "program": "our DFT code", "energy_above_hull_meV_per_atom": 0, "magnetic_order": "none"}, "run_times": {"this_property": ["Our DFT code, r²SCAN single point with Bader charges (7 atoms, 810 k-points): 19 s on 4 vCPUs (AMD EPYC)."]}}